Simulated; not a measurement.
{"formula": "Zn3(PO4)2", "space_group": "C2/c", "property": "Seebeck coefficient against doping and temperature", "of": {"carriers": "electrons"}, "method": {"name": "Boltzmann equation at a constant relaxation time, on r²SCAN's bands with spin–orbit coupling", "program": "The DFT code and BoltzTraP2 26.3.1", "known_error": "In our only tests with gaps over 1 eV in r²SCAN, on three oxides and TiCoSb, whose gaps reach 2.2 eV, it fell short of all 14 measured coefficients, typically by a third. Our checks add no k-points between the lines that a note describes, so a value can occasionally be off by several times what they show, above all where many bands cross near an edge, as in a supercell."}, "notes": ["Each mass is that of one parabolic band with as many electrons and the same conductivity or Seebeck coefficient.", "The values without an axis are for grains of all orientations side by side. In so low a symmetry the axes are the conductivity's principal ones, which are found anew at each doping and temperature.", "While one sign of carrier conducts, the coefficient depends on how the relaxation time changes with energy, and not on its length. The second set of values has scattering in proportion to the density of states, which in doped crystals missed measurements by more, nearly always falling short, and sometimes had the wrong sign.", "The highest power factor is sought among the dopings of 10¹⁷ to 10²¹ per cm³ that give the coefficient the carriers' own sign, and leave the Fermi level within 0.5 eV of the gap.", "Doping only moves the Fermi level in the static crystal's bands, which is crude at 10²¹ per cm³. Phonon drag and polarons are left out, and whether the crystal can be so doped or so heated isn't calculated.", "The remaining notes are on the crystal's structure and ground state.", "The gap in r²SCAN is typically 20 to 30% too narrow, by our tests."], "caution": "Some of these results are doubtful; see the notes after them.", "structure": {"cell": {"a": 8.192, "b": 5.647, "c": 14.971, "beta": 105.07}, "sites": [["Zn", "4e", 0, 0.2479, 0.25], ["Zn", "8f", 0.2323, 0.4456, 0.9323], ["P", "8f", 0.1597, 0.4296, 0.6286], ["O", "8f", 0.0074, 0.4702, 0.3542], ["O", "8f", 0.1191, 0.1942, 0.5779], ["O", "8f", 0.209, 0.0813, 0.2789], ["O", "8f", 0.2173, 0.3931, 0.0629]], "relaxed_in": "r²SCAN", "starting_structure": "a measured one from the Crystallography Open Database"}, "values": {"net_doping_per_cm3": [1e+18, 1e+19, 1e+20, 1e+21], "seebeck_coefficient_microvolt_per_K": {"300 K": [-392, -202, -63, null], "600 K": [-482, -287, -116, null], "900 K": [-535, -339, -157, null]}, "seebeck_coefficient_with_scattering_by_density_of_states_microvolt_per_K": {"300 K": [-347, -162, -40, null], "600 K": [-435, -242, -81, null], "900 K": [-487, -291, -115, null]}, "seebeck_coefficient_by_axis_microvolt_per_K": {"best conducting": {"300 K": [-392, -202, -63, null], "600 K": [-482, -286, -116, null], "900 K": [-535, -339, -156, null]}, "second": {"300 K": [-392, -202, -63, null], "600 K": [-482, -287, -116, null], "900 K": [-535, -339, -156, null]}, "third": {"300 K": [-392, -202, -63, null], "600 K": [-482, -287, -117, null], "900 K": [-536, -339, -157, null]}}, "conductivity_over_relaxation_time_1e18_per_ohm_m_s": {"300 K": [0.061, 0.61, 5.9, null], "600 K": [0.06, 0.6, 5.8, null], "900 K": [0.058, 0.58, 5.7, null]}, "conductivity_over_relaxation_time_by_axis_1e18_per_ohm_m_s": {"best conducting": {"300 K": [0.064, 0.64, 6.1, null], "600 K": [0.062, 0.62, 6.0, null], "900 K": [0.061, 0.61, 5.9, null]}, "second": {"300 K": [0.062, 0.62, 5.9, null], "600 K": [0.06, 0.6, 5.8, null], "900 K": [0.059, 0.59, 5.7, null]}, "third": {"300 K": [0.058, 0.58, 5.6, null], "600 K": [0.057, 0.57, 5.5, null], "900 K": [0.056, 0.55, 5.4, null]}}, "fermi_level_above_the_conduction_band_bottom_eV": {"300 K": [-0.05, 0.02, 0.17, null], "600 K": [-0.16, -0.03, 0.15, null], "900 K": [-0.29, -0.1, 0.13, null]}, "conductivity_mass_in_electron_masses": {"300 K": [0.46, 0.46, 0.48, null], "600 K": [0.47, 0.47, 0.49, null], "900 K": [0.48, 0.48, 0.5, null]}, "seebeck_mass_in_electron_masses": {"300 K": [0.45, 0.45, 0.46, null], "600 K": [0.46, 0.46, 0.47, null], "900 K": [0.46, 0.46, 0.47, null]}, "highest_power_factor_over_relaxation_time_1e10_W_per_m_K2_s": {"300 K": 2.8, "600 K": 7.8, "900 K": 14}, "doping_at_that_power_factor_per_cm3": {"300 K": 3e+19, "600 K": 8e+19, "900 K": 1e+20}, "seebeck_coefficient_at_that_power_factor_microvolt_per_K": {"300 K": -131, "600 K": -130, "900 K": -136}, "gap_of_these_bands_eV": 4.21}, "ground_state": {"method": "r²SCAN", "program": "dft", "energy_above_hull_meV_per_atom": 0, "magnetic_order": "none"}, "notes_on_the_results": {"notes": ["The bands have a gap of 4.21 eV, against a gap of 4.21 eV without spin–orbit coupling.", "The sums count the calculated bands' states within 1.2 eV of the band edges, with BoltzTraP2's limit on the Fermi function's argument (fd._FD_XMAX) set to 60. For the second set, our script finds the mean squared velocity at each energy in bins of 0.005 meV, on up to eight randomly shifted k-meshes.", "BoltzTraP2 interpolated the bands from 707 k-points that symmetry leaves distinct, and misses further points near the edges by about 1 meV. The crystal's lattice planes lie up to 14.5 Å apart, so each k-point near a band edge was put on a line of 16 across the zone, at right angles to those planes. As a check, the sums were repeated with lines of half as many, and with a Fourier series that is smoother from one line to the next, each time with other random shifts. That changes the given tables of Seebeck coefficients and conductivities by 3% or less, with a coefficient's size taken as at least 86 μV/K and at most 500.", "A null Seebeck coefficient at one doping is where the Fermi level would lie over 0.5 eV beyond the gap, which wasn't calculated."]}, "run_times": {"this_property": ["r²SCAN+SOC single point with band energies, 6 runs (26 atoms, 32 k-points): from 33 s (bands at 40 k-points) to 8.3 min (bands at 185 k-points) on 16 vCPUs, summing to 18 min.", "BoltzTraP2, band interpolation and Boltzmann transport, 3 runs (26 atoms, 15 bands): from 13 s (359 irreducible k-points) to 32 s (707 irreducible k-points) on 4 vCPUs (Intel Xeon), summing to 73 s.", "Together these used 4.8 vCPU-hours."]}}